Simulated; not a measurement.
{"formula": "Na2Mn2S3", "space_group": "C2/c", "property": "band gap", "method": {"name": "HSE06, without phonons or spin–orbit coupling", "program": "dft", "known_error": "In our tests on eight chalcogenides of divalent manganese, HSE06 missed the measured gap by 0.3 eV on average, and was about 1 eV too narrow in the one oxide."}, "notes": ["Whether the gap is direct is judged in the zone of the magnetic cell, which is twice as large as the crystal's primitive cell and folds its bands.", "Excitations within a partly filled d shell can absorb light far below this gap.", "The remaining notes are on the crystal's structure and ground state.", "A non-collinear magnetic order, of which none was calculated, may be lower.", "r²SCAN can choose the wrong magnetic order, or give one to a crystal that really has none."], "values": {"band_gap_eV": 3.47, "gap_type": "direct", "least_direct_gap_eV": 3.47}, "structure": {"cell": {"a": 14.79, "b": 13.172, "c": 6.804, "beta": 116.92}, "sites": [["Na", "4e", 0, 0.07, 0.25], ["Na", "4e", 0, 0.7824, 0.25], ["Na", "8f", 0.1002, 0.4144, 0.6293], ["Mn", "8f", 0.1878, 0.2386, 0.2627], ["Mn", "8f", 0.2121, 0.0758, 0.7937], ["S", "8f", 0.1129, 0.3841, 0.0494], ["S", "8f", 0.136, 0.2179, 0.5513], ["S", "8f", 0.1496, 0.0757, 0.0707]], "relaxed_in": "r²SCAN", "starting_structure": "a calculated one from the Materials Project"}, "ground_state": {"method": "r²SCAN", "program": "dft", "energy_above_hull_meV_per_atom": 0, "band_gap_eV": 2.48, "magnetic_order": "antiferromagnetic"}, "run_times": {"this_property": ["HSE06 single point with band energies (56 atoms, 4 k-points, bands at 7 k-points, spin-polarised): 3.4 min on 32 vCPUs (AMD EPYC)."]}}